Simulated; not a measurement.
{"formula": "ScIr5Al4", "space_group": "P4/mmm", "property": "electric field gradients and quadrupole couplings", "method": {"name": "r²SCAN", "program": "dft", "known_error": "These runs use's own PAW data, which differ from the ground state's."}, "notes": ["The gradients are for atoms at rest. Vzz is the tensor's principal value of largest size. A coupling is the size of eQVzz/h, for the isotope's tabulated quadrupole moment Q (Stone, IAEA, INDC(NDS)-0833, 2021). A site's number counts its element's sites in the structure's order.", "Spin–orbit coupling is left out, which can move the gradients at and beside Ir. In our tests it moved some heavy elements' by next to nothing, and Bi's in Bi₂Se₃ by over half."], "caution": "Some of these results are doubtful; see the notes after them.", "values": {"sites": {"Sc": {"Vzz_1e21_V_per_m2": -2.21, "asymmetry": 0.0, "isotope": "45Sc", "quadrupole_coupling_size_MHz": 11.7, "highest_NQR_line_MHz": 2.52}, "Ir1": {"Vzz_1e21_V_per_m2": -0.75, "asymmetry": 0.0, "Vzz_axis": "along c", "isotope": "191Ir", "quadrupole_coupling_size_MHz": 14.8, "highest_NQR_line_MHz": 7.42}, "Ir2": {"Vzz_1e21_V_per_m2": 8.83, "asymmetry": 0.0, "Vzz_axis": "along c", "isotope": "191Ir", "quadrupole_coupling_size_MHz": 174, "highest_NQR_line_MHz": 87.1}, "Ir3": {"Vzz_1e21_V_per_m2": -1.13, "asymmetry": 0.0, "Vzz_axis": "along c", "isotope": "191Ir", "quadrupole_coupling_size_MHz": 22.4, "highest_NQR_line_MHz": 11.2}, "Al1": {"Vzz_1e21_V_per_m2": -0.25, "asymmetry": 0.0, "isotope": "27Al", "quadrupole_coupling_size_MHz": 0.901, "highest_NQR_line_MHz": 0.27}, "Al2": {"Vzz_1e21_V_per_m2": 0.03}}}, "structure": {"cell": {"a": 2.981, "c": 15.838}, "sites": [["Sc", "1a", 0, 0, 0], ["Ir", "1d", 0.5, 0.5, 0.5], ["Ir", "2h", 0.5, 0.5, 0.1196], ["Ir", "2h", 0.5, 0.5, 0.3111], ["Al", "2g", 0, 0, 0.2099], ["Al", "2g", 0, 0, 0.4039]], "relaxed_in": "r²SCAN", "starting_structure": "a calculated one from the Alexandria database"}, "ground_state": {"method": "r²SCAN", "program": "dft", "energy_above_hull_meV_per_atom": 12, "magnetic_order": "none"}, "notes_on_the_results": {"notes": ["By Löwdin's projections in the DFT code, Ir1's d orbitals hold 8.19 electrons, and dxy + dx²−y² − (dxz + dyz)/2 − dz² is −0.01, with z along the axis of Vzz; Ir2's d orbitals hold 8.16 electrons, and dxy + dx²−y² − (dxz + dyz)/2 − dz² is −0.06, with z along the axis of Vzz; Ir3's d orbitals hold 8.19 electrons, and dxy + dx²−y² − (dxz + dyz)/2 − dz² is −0.03, with z along the axis of Vzz. These counts move charge from anions to cations, so they compare only between sites with like neighbours, and to about 0.03 electron. A positive imbalance makes Vzz more positive, but uneven p orbitals, which aren't counted, often outweigh it.", "The gradient at Ir1, Ir2 and Ir3 is less sure than the known error says.", "At Sc, Al1 and Al2, a coarser mesh of k-points may change the gradient by up to a quarter, or by 0.04 × 10²¹ V/m² where it is small.", "At Al2 the asymmetry comes out as 0.00, and 27Al's coupling and highest NQR line as 0.09 and 0.027 MHz. Only Vzz is given as a value, and it shows only that the gradient is near zero, since in a metal so small a one may be mostly the k-mesh's noise."]}, "run_times": {"this_property": ["r²SCAN single point with electric field gradients (10 atoms, 2,888 k-points): 1.7 min on 4 vCPUs (Intel Xeon).", "r²SCAN single point with electric field gradients on a coarser k-mesh as a check (10 atoms, 1,350 k-points): 34 s on 4 vCPUs (Intel Xeon).", "r²SCAN single point (10 atoms, 676 k-points): 17 s on 4 vCPUs (AMD EPYC).", "Together these used 10 vCPU-minutes."]}}